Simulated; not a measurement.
{"formula": "CoRuAl2", "space_group": "P4/mmm", "property": "relaxed structure and formation energy", "method": {"name": "r²SCAN", "program": "dft", "known_error": "On magnetic metals in our tests, it missed measured formation enthalpies by 0.08 eV per atom and volumes by 2% on average. Its competing phases and elements may have used any of our builds. Put on one zero, their energies agreed within 0.13 meV per atom in nine of ten, but about one magnetic run in fifty ended in another state."}, "notes": ["A learned potential took the relaxation's first steps, and DFT finished it. No distortion of lower symmetry was looked for, except any that an order of spins or orbitals brings, so the crystal may be unstable against one.", "The hull is built from a list of measured and predicted phases of these elements, in the same method. Most of those were relaxed by a learned potential and then loosely by DFT, which in a few left the potential's cell as it was.", "In our tests the cohesive energies of 22 transition metals missed by 0.4 eV per atom on average, and a compound carries its elements' errors in proportion.", "The states at the Fermi level are averaged over about 0.1 eV.", "The formation energy is relative to ferromagnetic fcc Co (lower in r²SCAN than its usual form), hcp Ru and fcc Al.", "r²SCAN puts the magnetic metals Cr, Fe and Co too low in energy beside many of their compounds, so one that has been made can seem unstable, most of all where that element is among its competing phases. In our tests, the formation energies of CoSb, Co₂P, Zr₂Co, HfCo₂, FeGe, FeSi and Cr₃Si lay about 0.1 to 0.2 eV per atom above measured ones, but those of Pt's alloys with Cr or Fe (CrPt₃, FePt, FePt₃ and Fe₃Pt) lay about as far below."], "caution": "Some of these results are doubtful; see the notes after them.", "values": {"formation_energy_eV_per_atom": -0.633, "energy_above_hull_meV_per_atom": 9, "cohesive_energy_eV_per_atom": 5.18, "band_gap_eV": 0.0, "states_at_fermi_level_per_eV_per_atom": 0.4, "unenhanced_sommerfeld_coefficient_mJ_per_K2_per_mol_of_atoms": 0.94, "density_g_per_cm3": 7.13, "volume_Å3_per_atom": 12.46, "magnetic_order": "antiferromagnetic", "kind_of_order_is_decided_in_this_method": true, "net_moment_μB_per_formula_unit": 0.0, "dimensions_of_bonding": 3, "is_polar": false, "nearest_neighbours_Å": {"Co–Al": 2.53, "Ru–Al": 2.53}, "neighbours": {"Co": "8 Al at 2.53 Å, 4 Ru at 2.90 Å and 2 Co at 2.97 Å", "Ru": "8 Al at 2.53 Å, 4 Co at 2.90 Å and 2 Ru at 2.97 Å", "Al": "4 Co at 2.53 Å, 4 Ru at 2.53 Å and 6 Al (4 at 2.90 and 2 at 2.97 Å)"}, "lowest_mixture_of_other_formulas": [{"formula": "Co5RuAl6", "space_group": "Cmmm", "share_of_atoms": 0.6, "formation_energy_eV_per_atom": -0.573, "structure_is_from": "Alexandria"}, {"formula": "RuAl", "space_group": "Pm-3m", "share_of_atoms": 0.4, "formation_energy_eV_per_atom": -0.712, "structure_is_from": "the Materials Project"}], "energy_above_that_mixture_meV_per_atom": -4}, "structure": {"cell": {"a": 4.095, "c": 2.974}, "sites": [["Co", "1a", 0, 0, 0], ["Ru", "1c", 0.5, 0.5, 0], ["Al", "2e", 0, 0.5, 0.5]], "relaxed_in": "r²SCAN", "before_relaxation": {"source": "a calculated one from the Open Quantum Materials Database", "space_group": "P4/mmm", "cell": {"a": 4.127, "c": 2.974}, "sites": [["Co", "1a", 0, 0, 0], ["Ru", "1c", 0.5, 0.5, 0], ["Al", "2e", 0, 0.5, 0.5]]}}, "notes_on_the_results": {"notes": ["The crystal lies 9 meV per atom above another structure of this formula, one from the Materials Project in space group Fm-3m. That structure has a formation energy of −0.642 eV per atom and 12.3 Å³ per atom, and is listed with 4 atoms in its primitive cell. On its own mesh of k-points, that structure's gap is zero in r²SCAN.", "DFT often gives a metal weak moments that the real one lacks, so this one's may not be real."]}, "run_times": {"relaxation_and_ground_state": ["The learned potential PET-OMat, first guess at the structure, which DFT may not use (4 atoms): 9 s on 4 vCPUs (AMD EPYC).", "r²SCAN single point, 10 runs: from 3 s (4 atoms, 160 k-points, spin-polarised) to 18 s (8 atoms, 288 k-points, spin-polarised, light settings) on 4 vCPUs, summing to 85 s.", "r²SCAN single point, 3 runs (spin-polarised): from 11 s (16 atoms, 192 k-points, light settings) to 29 s (8 atoms, 2,048 k-points) on 16 vCPUs, summing to 65 s.", "r²SCAN relaxation, 4 runs (4 atoms, 784 k-points, spin-polarised): from 11 s (6 steps) to 16 s (5 steps) on 4 vCPUs (AMD EPYC), summing to 53 s.", "r²SCAN relaxation, 4 runs: from 8 s (4 atoms, 4,312 k-points, 4 steps) to 33 s (8 atoms, 2,048 k-points, spin-polarised, 4 steps) on 16 vCPUs (AMD EPYC), summing to 73 s.", "r²SCAN single point with band energies (8 atoms, 2,048 k-points, bands at 350 k-points, spin-polarised): 26 s on 16 vCPUs (AMD EPYC).", "Together these used 54 vCPU-minutes."]}}